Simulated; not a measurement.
{"formula": "KIn3", "space_group": "Cmcm", "property": "relaxed structure and formation energy", "method": {"name": "r²SCAN", "program": "dft", "known_error": "On alloys and other crystals with few anions or none in our tests, it missed measured formation enthalpies by 0.05 eV per atom and volumes by 1.5% on average. Its competing phases and elements may have used any of our builds. Put on one zero, their energies agreed within 0.13 meV per atom in nine of ten, but about one magnetic run in fifty ended in another state."}, "notes": ["A learned potential took the relaxation's first steps, and DFT finished it. No distortion of lower symmetry was looked for, except any that an order of spins or orbitals brings, so the crystal may be unstable against one.", "The hull is built from a list of measured and predicted phases of these elements, in the same method. Most of those were relaxed by a learned potential and then loosely by DFT, which in a few left the potential's cell as it was.", "The states at the Fermi level are averaged over about 0.1 eV.", "A label such as In1 counts that element's sites, in the structure's order.", "The formation energy is relative to bcc K and tetragonal In."], "values": {"formation_energy_eV_per_atom": -0.233, "energy_above_hull_meV_per_atom": 27, "cohesive_energy_eV_per_atom": 2.24, "band_gap_eV": 0.0, "states_at_fermi_level_per_eV_per_atom": 0.31, "unenhanced_sommerfeld_coefficient_mJ_per_K2_per_mol_of_atoms": 0.72, "density_g_per_cm3": 5.37, "volume_Å3_per_atom": 29.65, "magnetic_order": "none", "dimensions_of_bonding": 3, "is_polar": false, "nearest_neighbours_Å": {"In–In": 3.01, "K–In": 3.49}, "neighbours": {"K": "15 In at 3.49 to 4.12 Å and 2 K at 4.29 Å", "In1": "6 In (2 at 3.04 and 4 at 3.16 Å) and 5 K (1 at 3.55, 2 at 3.59 and 2 at 4.12 Å)", "In2": "5 In at 3.01 to 3.16 Å and 5 K (2 at 3.49, 1 at 3.87 and 2 at 3.88 Å)"}, "lowest_mixture_of_other_formulas": [{"formula": "K3In7", "space_group": "Cmcm", "share_of_atoms": 0.5, "formation_energy_eV_per_atom": -0.27, "structure_is_by_analogy": true}, {"formula": "KIn4", "space_group": "I4/mmm", "share_of_atoms": 0.5, "formation_energy_eV_per_atom": -0.25, "structure_is_from": "the Materials Project"}], "energy_above_that_mixture_meV_per_atom": 27}, "structure": {"cell": {"a": 5.148, "b": 12.103, "c": 7.616}, "sites": [["K", "4c", 0, 0.0815, 0.25], ["In", "4c", 0, 0.7885, 0.25], ["In", "8f", 0, 0.3758, 0.0524]], "relaxed_in": "r²SCAN", "before_relaxation": {"source": "a calculated one from the Alexandria database", "space_group": "Cmcm", "cell": {"a": 5.248, "b": 12.184, "c": 7.716}, "sites": [["K", "4c", 0, 0.0814, 0.25], ["In", "4c", 0, 0.7895, 0.25], ["In", "8f", 0, 0.375, 0.0527]]}}, "notes_on_the_results": {"notes": ["Another structure of this formula, one built by analogy with a form of CsIn₃, in space group I-4m2, lies 22 meV per atom above the crystal.", "The relaxed crystal is itself among the listed phases, one from Alexandria.", "No moments survive from a start with parallel spins."]}, "run_times": {"relaxation_and_ground_state": ["The learned potential PET-MAD, first guess at the structure, which DFT may not use (8 atoms): 11 s on 4 vCPUs (AMD EPYC).", "r²SCAN single point, 4 runs (8 atoms): from 10 s (160 k-points, light settings) to 19 s (384 k-points) on 4 vCPUs (Intel Xeon), summing to 57 s.", "r²SCAN relaxation (8 atoms, 162 k-points, 5 steps): 10 s on 16 vCPUs (Intel Xeon).", "r²SCAN single point with band energies (8 atoms, 192 k-points, bands at 172 k-points): 27 s on 16 vCPUs (Intel Xeon).", "Together these used 14 vCPU-minutes."]}}